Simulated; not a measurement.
{"formula": "Pu5Ir3", "space_group": "I4/mcm", "property": "magnetic ground state among collinear orders", "method": {"name": "r²SCAN", "program": "dft", "known_error": "On compounds of Ce, Yb and the actinides in our tests, it told rightly whether a magnet has a net moment or is an antiferromagnet in 29 of 41, and gave moments to 30 of 43 that have no magnetic order."}, "notes": ["The moments are spins alone, and a site's is that within a sphere whose radius is about 0.4 of its atom's shortest bond.", "A label such as Pu1 counts that element's sites, in the structure's order.", "The values with spin–orbit coupling rest on a further run, with no atom moved and the spins started along c. All the others leave it out. A small change in an actinide's spin doesn't show that the coupling matters little.", "A partly filled 5f shell has several states in r²SCAN, and a calculation can end in one that is up to 0.1 eV per atom above the lowest, with another gap and another ranking of the magnetic orders. In our tests, r²SCAN's volumes for metals with moments on plutonium ran from 6% too small to 10% too large.", "The moments on plutonium are the spins alone, without the orbital moment, which opposes the spin and is usually as large or larger. The real moments on plutonium, and their order, may be quite different, and in many such metals they vanish. With five 5f electrons plutonium's real moment is about 1 μB at most, and with six it is zero, so a larger spin here doesn't mean a larger real moment.", "The fillings of the 5f orbitals in these states weren't compared, so some of the difference between them may not be a coupling of the spins.", "DFT can miss strong correlation in the 5f bands of plutonium, so the real states at the Fermi level may be quite different.", "r²SCAN can give a metal moments that are too large, or that the real one lacks, and can choose the wrong order."], "caution": "Some of these results are doubtful; see the notes after them.", "structure": {"cell": {"a": 10.912, "c": 6.025}, "sites": [["Pu", "4b", 0, 0.5, 0.25], ["Pu", "16k", 0.0865, 0.2173, 0], ["Ir", "4a", 0, 0, 0.25], ["Ir", "8h", 0.155, 0.655, 0]], "relaxed_in": "r²SCAN", "starting_structure": "a measured one from the Crystallography Open Database"}, "values": {"magnetic_order": "antiferromagnetic", "kind_of_order_is_decided_in_this_method": true, "net_moment_μB_per_formula_unit": 0.0, "site_moments_μB": {"Pu1": [4.59, -4.59], "Pu2": [4.79, -4.79], "Ir2": [0.07, -0.07]}, "with_spin_orbit": {"sizes_of_spin_moments_μB": {"Pu": {"from": 4.29, "to": 4.54}}}, "without_it_on_the_same_k_points": {"sizes_of_spin_moments_μB": {"Pu": {"from": 4.59, "to": 4.79}}}, "list_of_orders": [{"order": "the ground state's order (spins opposed in none of the Pu1–Pu1 pairs at 3.00 Å, none of the Pu2–Pu2 pairs at 3.12 Å and all of the Pu1–Pu2 pairs at 3.58 Å)", "energy_meV_per_magnetic_atom": -10.9}, {"order": "parallel spins", "energy_meV_per_magnetic_atom": 0}, {"order": "spins opposed in none of the Pu1–Pu1 pairs at 3.00 Å, 1/4 of the Pu2–Pu2 pairs at 3.12 Å and 1/8 of the Pu1–Pu2 pairs at 3.58 Å", "energy_meV_per_magnetic_atom": 10.5}, {"order": "spins opposed in all of the Pu1–Pu1 pairs at 3.00 Å, none of the Pu2–Pu2 pairs at 3.12 Å and half of the Pu1–Pu2 pairs at 3.58 Å", "energy_meV_per_magnetic_atom": 10.7}]}, "ground_state": {"method": "r²SCAN", "program": "dft", "energy_above_hull_meV_per_atom": 0}, "notes_on_the_results": {"notes": ["By their coarse meshes of k-points, the list's energies can be several meV off.", "Spins are parallel out to 3.03 Å, and opposed in all of the Pu1–Pu2 pairs at 3.56 Å and in all of the Pu2–Pu2 pairs at 3.61 Å.", "This is the lowest state found from 75 collinear starts. The list's distances and energies, per Pu, are from rougher runs with fewer k-points, on the structure relaxed from parallel spins. With the two compared states relaxed and with the full k-points, this state lies 20 meV per Pu below parallel spins. The list leaves out further states, from +11.7 up."]}}